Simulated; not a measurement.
{"formula": "YAgSn2Se4", "space_group": "P2/m", "property": "electronic permittivity and Born charges", "method": {"name": "HSE06 perturbation theory, with the ions held, on the structure from r²SCAN+rVV10", "program": "dft", "known_error": "In our tests of HSE06 on 19 crystals without moments, the electronic permittivity was typically 2% from the measured one, and at worst 35% too low."}, "notes": ["The structure's stability wasn't tested in HSE06.", "The values leave out spin–orbit coupling.", "The remaining notes are on the crystal's structure and ground state.", "r²SCAN+rVV10 puts Cu's and Ag's filled d levels too high, so such a compound's gap is typically 0.6 to 1.1 eV too narrow, and can close."], "caution": "Some of these results are doubtful; see the notes after them.", "structure": {"cell": {"a": 7.089, "b": 4.146, "c": 7.337, "beta": 109.34}, "sites": [["Ag", "1a", 0, 0, 0], ["Y", "1e", 0.5, 0.5, 0], ["Sn", "1f", 0, 0.5, 0.5], ["Sn", "1g", 0.5, 0, 0.5], ["Se", "2m", 0.259, 0, 0.7625], ["Se", "2n", 0.2474, 0.5, 0.2353]], "relaxed_in": "r²SCAN+rVV10", "starting_structure": "a calculated one from the Alexandria database"}, "values": {"electronic_permittivity": null, "refractive_index": null, "principal_refractive_indices": null, "birefringence": null, "reflectance_below_the_gap": null, "electronic_polarisability_Å3_per_formula_unit": null, "electronic_permittivity_tensor": null, "born_charges_e": null}, "ground_state": {"method": "r²SCAN+rVV10", "program": "dft", "energy_above_hull_meV_per_atom": 87, "magnetic_order": "none"}, "notes_on_the_results": {"notes": ["Those differ slightly, which adds to the error of any difference between the runs, and can by itself fail a check.", "The numbers that follow are only as calculated, and are too unsure to count as results. The response to a field didn't converge with the k-points of our usual mesh, and no finer one was run.", "Electronic permittivity ε∞, with the ions held: 11.36 along b, and from 10.92 to 11.71 in the plane of a and c, with a mean of 11.33. Well below the gap and above the vibrations, the mean gives a refractive index of 3.366, and the birefringence is 0.117.", "Born charges in e, as means over directions: Ag +2.16 (principal values +1.81, +2.05 and +2.61), Y +4.23 (principal values +3.40, +4.02 and +5.27), Sn1 +4.39 (principal values +3.72, +4.21 and +5.23), Sn2 +3.99 (principal values +3.46, +3.83 and +4.67), Se1 −3.61 (principal values −4.14, −4.04 and −2.67), Se2 −3.77 (principal values −4.93, −3.34 and −3.04).", "Where the gap without exact exchange is narrow or closed, as it is here, HSE06's electronic permittivity can be far off."]}, "run_times": {"this_property": ["HSE06 single point (8 atoms, 48 k-points): 44 s on 16 vCPUs (Intel Xeon).", "HSE06 DFPT permittivity and Born charges with their ground state (8 atoms, 48 k-points): 15 min on 16 vCPUs (Intel Xeon).", "r²SCAN DFPT permittivity and Born charges with their ground state (8 atoms, 48 k-points): 1.8 min on 16 vCPUs (Intel Xeon).", "r²SCAN DFPT permittivity and Born charges with their ground state (8 atoms, 200 k-points, further k-points of its own for the field's response): 1.9 min on 16 vCPUs (Intel Xeon).", "Together these used 5.3 vCPU-hours."]}}